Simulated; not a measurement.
{"fragment": "CH3CHI", "formula": "C2H4I", "covered_by": "(CH3)3CN*, 5 in the cell, or 2.9 a nm²", "face": "Mo(110)", "about": "Part of a network of reactions for the thermal atomic layer deposition of Mo on itself. The slab was cut from the crystal at rev-vdW-DF2's lattice (a = 3.149 Å), and is 6.7 Å thick, with its lowest 50% of atoms held. In rev-vdW-DF2's tests of this slab with Cl, CO and an adatom, a finer k-mesh than the energies' moved an energy of adsorption by up to 0.03 eV (1.5%), a wider cell (where the site was the same) by 0.02 eV (0.8%), and more held layers by 0.02 eV (0.9%), where the percentages are of those energies' mean size. ", "method": "Plane-wave PAW DFT in our DFT code. rev-vdW-DF2 made the structures and vibrations, from starts that learned potentials proposed, and r²SCAN+rVV10, optB88-vdW and RPBE are single points on those structures. optB88-vdW is close kin to rev-vdW-DF2, so their agreement shows little. RPBE has no dispersion, so it binds large fragments too weakly, to the slab and to each other. A star marks what is adsorbed. Energies are electronic, with no zero-point energy unless they say so. PET-MAD ran with D3 dispersion. The slab is Mo100, with its lowest 50 atoms held, in a cell of 1.75 nm² by 25 Å, with a dipole correction. Its k-mesh is 2×2 shifted for structures and 3×3 for energies, which are extrapolated from a Gaussian smearing of 0.2 eV. Each energy had a search for lower electronic states. rev-vdW-DF2's also tested for a magnet, and the other methods have spin only where it found one. In a bond or a structure the slab's atoms are marked (s) and the layer's (l), and z is from the slab's highest atom under the layer alone. Atoms count as bonded within 1.22 times the sum of their covalent radii plus 0.1 Å, and hollows of different stacking aren't told apart. Wavenumbers are with the slab held still, so by the reduced mass the stretch of a bond to one of its atoms is too low, by up to about half where that atom is much the lighter. The layer is held still too, so the stretch of a heavy atom's bond to one of its light atoms can be several times too low. The layer's copies are spectators, and whatever the equation names is added to them. Every structure has that same count, which stay whole on the slab but are arranged anew, and its energy is taken against the layer alone, as its own search arranged it, which needn't be the lowest way. What is added can squeeze the spectators into the rest of a small cell, which can cost more than on a wide face at this coverage. Only a metal atom that is added, bare or in a complex, may bond to spectators, and not if one of its ligands is their like. Any other bond to one counts as another species, and so as another step. Whether such a layer would form, or last at a process's temperature, isn't tested here.", "the_layer_alone_in_rev-vdW-DF2": {"copies_by_their_bonds": {"N to 3 Mo": 5}}, "known_errors": ["Against 9 binding energies of H, O and small molecules on Ru, Rh and Ir, derived from measurements, the mean absolute error was 0.33 eV (29% of the mean size) in rev-vdW-DF2, 0.49 (43%) in r²SCAN+rVV10, 0.33 (29%) in optB88-vdW and 0.29 (25%) in RPBE. In rev-vdW-DF2, all of them were too strong. RPBE's error is mostly that of NH₃ and two alkanes, which it binds too weakly or not at all. In rev-vdW-DF2, 7 differences between them of over 0.2 eV (0.61 on average) were 25% off, and 100% had the right sign. So rev-vdW-DF2 missed our pass mark (0.2 eV and 25%, with differences under 50% off and 85% right in sign). Trends between faces are barely tested. No measured case had a halogen, a precursor or a large ligand, or was on Mo or a compound.", "That check is of clean faces. Among spectators only two values were checked, water's binding among O on Ru and CO's barrier to burning among O on Rh (with 0.44 of a layer, against the measured 0.5), and the mean absolute error was 0.18 eV (20% of the mean size) in rev-vdW-DF2, 0.33 (37%) in r²SCAN+rVV10, 0.18 (21%) in optB88-vdW and 0.27 (30%) in RPBE. These are too few for a pass.", "A lower arrangement may exist. A fragment that is no step's reactant has seldom had such a start.", "Of 161 random states and tops on covered faces, a search twice as long from another seed found one lower by over 0.1 eV for 29 (18%), by 1.12 eV at most, and only a higher one for 25. It found one for 1 of the 2 that had none.", "In 14 random cases with no spin in the narrower cells, VASP's r²SCAN+rVV10 gave the saddles' heights over their two ends within 0.008 eV of this program's on average (1.0% of their mean size), and 0.04 eV at worst."], "search": "The learned potential PET-MAD relaxed 56 starts, and then 64 changes to the lowest. Some were set aside, as it broke up (46 starts). Another learned potential relaxed the lowest again. DFT relaxed 4 of the proposed structures.", "reaction": "2 CH4(g) + HI(g) → CH3CHI* + 2.5 H2(g)", "its_energy_eV": {"covered": {"rev-vdW-DF2": 2.44, "r²SCAN+rVV10": 2.54, "optB88-vdW": 2.34, "RPBE": 3.96, "range": "1.62 eV, 57% of their mean size (0.20 eV without RPBE)", "signs": "agree"}}, "in_rev-vdW-DF2": {"bonded": "I to 3 Mo", "bonds_to_the_slab_Å": {"I7–Mo(s)": [2.81, 2.92, 2.92]}, "own_bonds_Å": {"C1–H2": 1.1, "C1–H3": 1.11, "C1–H4": 1.11, "C1–C5": 1.5, "C5–H6": 1.11, "C5–I7": 2.29}, "bader_charge_e": -0.43, "bader_charges_e": {"C1": 0.01, "H2": -0.0, "H3": -0.01, "H4": 0.02, "C5": -0.28, "H6": -0.01, "I7": -0.16}, "work_function_eV": {"the_layer_alone": 3.5, "with_it": 3.66}, "wavenumbers_cm-1": "50 69 83 88 106 116 190 234 291 711 842 921 1015 1180 1317 1386 1436 2860 2882 2902 2987", "to_the_nearest_spectators_Å": ["H2–H(l) 2.52", "I7–H(l) 2.71", "I7–H(l) 3.09"], "structure_Å": "C1 0.00 0.00 5.00; H2 0.07 1.05 4.69; H3 -1.02 -0.37 4.77; H4 0.08 -0.01 6.11; C5 1.15 -0.83 4.53; H6 0.97 -1.91 4.74; I7 1.28 -0.97 2.25; Mo(s) 2.84 -0.20 -0.09; Mo(s) 0.90 -2.70 -0.07; Mo(s) 0.01 -0.11 -0.11; H(l) -0.31 3.03 3.18; H(l) 3.53 -2.22 3.11; H(l) -1.45 -2.27 2.86"}, "notes": ["On the clean face it relaxed to CH3CH* + I*.", "Some of the clean face's values are from a cell of another width."], "run_times": ["a search for a fragment's layers with the learned potential PET-MAD (226 atoms): 4,236 s on 16 vCPUs (AMD EPYC).", "anneals by molecular dynamics, and relaxations with a learned potential, and not DFT (170 atoms): 142 s on one shared H100.", "relaxations with a learned potential, and not DFT, 2 runs (170 to 177 atoms): 2 to 3 s each on one shared H100.", "rev-vdW-DF2 relaxation of a slab in our DFT code, 8 runs (170 to 177 atoms): 246 to 2,373 s each on 16 vCPUs (AMD EPYC, Intel Xeon).", "a run of our DFT code that needed more memory, 2 runs (170 to 177 atoms): 297 to 507 s each on 16 vCPUs (AMD EPYC, Intel Xeon).", "rev-vdW-DF2 single point on a slab in our DFT code, with a search for lower electronic states, 2 runs (170 to 177 atoms): 303 to 386 s each on 32 vCPUs (AMD EPYC, Intel Xeon).", "a search for a fragment's poses with the learned potential PET-MAD (107 atoms): 420 s on 16 vCPUs (AMD EPYC).", "a search for a fragment's poses among spectators with the learned potential PET-MAD (177 atoms): 1,306 s on 16 vCPUs (AMD EPYC).", "r²SCAN+rVV10 single point on a slab in our DFT code, with a search for lower electronic states, 2 runs (170 to 177 atoms): 345 to 1,112 s each on 16 vCPUs (AMD EPYC, Intel Xeon).", "optB88-vdW single point on a slab in our DFT code, with a search for lower electronic states, 2 runs (170 to 177 atoms): 108 to 167 s each on 16 vCPUs (AMD EPYC).", "RPBE single point on a slab in our DFT code, with a search for lower electronic states, 2 runs (170 to 177 atoms): 95 to 192 s each on 16 vCPUs (AMD EPYC, Intel Xeon).", "rev-vdW-DF2 single point on a slab in our DFT code, with a search for lower electronic states (170 atoms): 82 s on 16 vCPUs (AMD EPYC).", "rev-vdW-DF2 force constants of an adsorbate by finite differences in our DFT code, 2 runs (177 atoms): 1,097 to 2,116 s each on 16 vCPUs (AMD EPYC, Intel Xeon)."]}